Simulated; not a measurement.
{"property": "capture of carriers at a defect's level", "host": "wurtzite GaN", "formula": "GaN", "space_group": "P6_3mc", "defect": "N on a site of Ga", "symbol": "N_Ga", "level": "(+3/+2)", "series": ["Capture at the levels of N_Ga in wurtzite GaN", "Capture at the (+3/+2) level of N_Ga in wurtzite GaN, alone and with a neighbouring defect", "Capture at the (+3/+2) level of defects on a site of Ga in wurtzite GaN", "Capture at the (+3/+2) level of N on a cation's site, in several hosts"], "method": "Every value is calculated by DFT, and not measured, in our plane-wave PAW DFT code. Each is under its method's name: the screened hybrid HSE06; DD-r²SCAN, which is r²SCAN with a share of 1/ε∞ = 0.184 of unscreened exact exchange; the middle-range hybrid HISS; or plain r²SCAN, whose gap is too narrow. The cell has 156 sites, on r²SCAN's lattice, with one mean-value k-point and smooth cutoffs centred on 480 eV (HSE06 and HISS) and 510 eV (DD-r²SCAN and r²SCAN). Each charge's start came from a search of many sites, shapes and spins in r²SCAN and HSE06. HSE06 relaxed those starts. To find two states that a downhill path joins, one charge's structure is then given the other charge and relaxed. Each method relaxed both states at those spins, and followed each along the line through the minima, with closed shells kept unpolarised. Lower electronic states were searched for at both minima's structures, and not at the other points. The points take a looser SCF tolerance than the default, which moved a test's energy by under 0.2 meV. Where the carrier leaves its orbital on the defect, the difference of the two curves is extended as a straight line. Levels have Kumagai and Oba's correction (Phys. Rev. B 89, 195205), and count from that method's own band edges. The ions beyond the cell are added, as a second vibration that a point charge displaces, to the relaxation energies, Huang–Rhys factors, light, barriers and cross-sections. Cross-sections follow Alkauskas, Yan and Van de Walle (Phys. Rev. B 90, 075202), on each method's anharmonic curves. All take HSE06's electron–phonon coupling with the bands within 26 meV of the edge, uncorrected for the cell's charge, and a point charge's Sommerfeld factor at HSE06's harmonic mean mass. That analysis is by our own code. There is no spin–orbit coupling, dispersion term, vibrational entropy or narrowing of the gap by vibrations.", "lab_check": {"result": "This kind missed most of the marks that were set before it was compared with measurements. Only its levels passed. The figures are HSE06's, mostly for Si, Ge and GaN, and no gate oxide or silicon nitride was checked.", "levels": "Passed in HSE06 and DD-r²SCAN, and missed in the other two. 55 of 57 were found, and missed by 0.13 eV on average (10% of the gap), and by up to 0.67. DD-r²SCAN's missed by 0.13, HISS's by 0.18 and r²SCAN's by 0.28. Differences within a host missed by 0.14 eV, which is 90% of their mean size, though those over 0.2 eV had the right sign in 93% of pairs. The only three in oxides (Ga₂O₃ and ZnO) were all about 0.4 eV too shallow (34 to 71% of their depth). HSE06's gaps of GaN and AlN are 8% too narrow, and the other hybrids' 5 to 16% too wide. Oxides' gaps may be further off.", "relaxation_energies": "Missed. 20 were too large by 0.17 eV on average (53% of the measured mean), as an offset and not a factor, and the other hybrids' were larger still. In GaN about 0.07 eV of that comes from how the measured ones are defined. Changes within a host were good to 28%, and those over 0.1 eV had the right sign in 96% of pairs. Ten phonon energies were 37% too low, largely as they leave out the ions beyond the cell.", "light": "Missed. All 16 energies were too low, by 0.45 eV on average (17%; DD-r²SCAN's missed by 12% and HISS's by 11%) and by up to 1.3 in ZnO, though changes over 0.2 eV within a host all had the right sign. Ten widths in GaN were within 11% on average, but their order was unreliable.", "cross_sections": "Missed badly. 30 of 44 got a value. The 16 that release under three times their relaxation energy were off by a median factor of 10, and by up to 10⁵. The other 14 were off by a median factor of about 6,000, and by up to 10¹⁰ or more, nearly all too low, as were all 7 at attractive centres.", "barriers": "Missed. The cross-sections' own had a value for only 11, which missed by 0.02 eV on average, or as much as their size. Of the 16 classical barriers on the curves, 8 were under 0.1 eV, and the rest were 0.12 to 2.3 eV. So a high barrier or a small cross-section here doesn't show that the real capture is slow."}, "known_error": "A random sample, of 69 levels of 25 defects, was repeated in HSE06 in a cell about twice as large, at one k-point. In gaps over 2 eV the levels moved by 0.3% of the gap on average, the relaxation energies by 1.5% of their mean and the barriers by 5% of theirs. In narrower gaps those were 1.3%, 7% and 27%, the last mostly in a few cases. Cross-sections typically moved under twofold, but at worst by over 10⁵ (in Ge). By the later, fuller set of those repeats, about one in nine distances between the minima, and one in seven Huang–Rhys factors, moved by 10% or more. Searching 26 crossings in all coordinates changed their barriers by about 20% of their mean, and lowered 5 by over 0.1 eV. In a small cell, VASP's HSE06 repeated 172 sums of the two relaxation energies to 0.3% of their mean in the wider gaps, and to 0.5% in the narrower. In one more it ended in another electronic state, and was 55% higher. A barrier that rests on an extended curve is rough. Searching 47 defects again, with three times the random moves, found a state that was over 0.1 eV lower at 5 of their 154 stable charges (3%), all in oxides.", "definitions": "Q is the mass-weighted distance along the straight line from the higher charge's minimum (x = 0) to the lower's (x = 1). A charge's relaxation energy is its energy at the other's structure above its own minimum. Its phonon energy is from the cell's curvature along Q about that minimum, and its Huang–Rhys factor counts the phonons in its relaxation. A barrier on the curves is the least classical energy at which the two states meet, with the carrier at its band's edge. Tunnelling or a crossing off the line can make a real activation energy far lower, and a repulsive centre's field adds to it. Marcus's is (released − λ)²/4λ, for the mean relaxation energy λ, where the two are within twofold. A capture is inverted if it releases more than the final charge's relaxation energy. Light's energies are vertical ones, between the level and that band's edge. They're given where they lie in the gap and both charges keep the carrier on the defect, and don't show that it glows. A width is at half height, for a Gaussian. It takes one vibration along the line for all those in the cell, and so is narrower than they would give wherever soft and stiff ones both take part. A cross-section is for direct capture by many phonons alone, into one final structure, and is the coefficient over √(3kT/m), with the density-of-states mass. It leaves out capture through excited or hydrogen-like states, other vibrations, Auger capture and light, so a real one can be far larger. The carrier is taken to be in its band, though many oxides trap holes by themselves. A host's atom between the sites, with an empty site beside it, has sometimes just swung aside by about 1 Å, with its bonds whole. A small v is a vacancy.", "notes_with_values_in_HSE06_unless_they_name_another_method": ["Some of these results are doubtful; see the notes after them."], "band_gap_eV": {"HSE06": 3.21, "DD-r²SCAN": 3.69, "HISS": 4.06, "r²SCAN": 2.36}, "level_above_valence_band_eV": {"HSE06": 0.29, "DD-r²SCAN": 0.6, "HISS": 0.74, "r²SCAN": -0.17}, "distance_between_the_minima_u½Å": {"HSE06": 1.93, "DD-r²SCAN": 1.92, "HISS": 1.93, "r²SCAN": 1.82}, "longest_move_of_an_atom_Å": {"HSE06": 0.17, "DD-r²SCAN": 0.16, "HISS": 0.15, "r²SCAN": 0.17}, "part_of_each_relaxation_energy_from_ions_beyond_the_cell_eV": 0.14, "states": [{"charge": 3, "net_spin_μB": 1, "structure_in_HSE06": "One N lies 0.67 Å from a 4-fold site of Ga, with 3 N at 1.30 to 1.39 Å. Of the host's other atoms, these have drawn apart: Ga–N from 1.95 to 2.83 Å.", "relaxation_is_a_rough_one_from_an_extended_curve_in": "r²SCAN", "relaxation_energy_eV": {"HSE06": 0.67, "DD-r²SCAN": 0.7, "HISS": 0.75, "r²SCAN": 0.55}, "phonon_energy_meV": {"HSE06": 35, "DD-r²SCAN": 35, "HISS": 37, "r²SCAN": 33}, "Huang_Rhys_factor": {"HSE06": 17.0, "DD-r²SCAN": 17.0, "HISS": 18.0, "r²SCAN": 14.0}}, {"charge": 2, "net_spin_μB": 0, "structure_in_HSE06": "One N lies 0.70 Å from a 4-fold site of Ga, with 3 N at 1.29 to 1.39 Å. Of the host's other atoms, these have drawn apart: Ga–N from 1.95 to 2.87 Å.", "relaxation_energy_eV": {"HSE06": 0.71, "DD-r²SCAN": 0.73, "HISS": 0.78, "r²SCAN": 0.63}, "phonon_energy_meV": {"HSE06": 36, "DD-r²SCAN": 37, "HISS": 38, "r²SCAN": 36}, "Huang_Rhys_factor": {"HSE06": 17.0, "DD-r²SCAN": 17.0, "HISS": 18.0, "r²SCAN": 15.0}}], "electron_capture": {"reaction": "N_Ga(+3) + e⁻ → N_Ga(+2)", "centre": "attractive", "energy_released_eV": {"HSE06": 2.92, "DD-r²SCAN": 3.09, "HISS": 3.32, "r²SCAN": 2.54}, "barrier_rests_on_an_extended_curve_in": "DD-r²SCAN and r²SCAN", "Marcus's_barrier_eV": {"HSE06": 1.8, "DD-r²SCAN": 1.99, "HISS": 2.13, "r²SCAN": 1.61}, "emitted_light_eV": {"HSE06": 2.21, "DD-r²SCAN": 2.36, "HISS": 2.54, "r²SCAN": 1.91}, "its_width_at_0_K_eV": {"HSE06": 0.43, "DD-r²SCAN": 0.43, "HISS": 0.45, "r²SCAN": 0.41}, "doubts_on_the_cross_section": "In HSE06 the capture releases over three times its relaxation energy, where one vibration gives far too little, and other routes usually take over. An attractive centre often captures much faster through its hydrogen-like states.", "direct_multiphonon_cross_section_at_300_K_cm²": {"HSE06": "under 1e-24", "DD-r²SCAN": "under 1e-24", "HISS": "under 1e-24", "r²SCAN": "under 1e-24"}, "in_HSE06": {"coupling_eV_per_u½Å": 0.0055, "coupling_taken_at": "N_Ga(+2)", "Sommerfeld_factor_at_300_K": 22.0}}, "hole_capture": {"reaction": "N_Ga(+2) + h⁺ → N_Ga(+3)", "centre": "repulsive", "energy_released_eV": {"HSE06": 0.29, "DD-r²SCAN": 0.6, "HISS": 0.74, "r²SCAN": -0.17}, "barrier_on_the_curves_eV": {"HSE06": 0.06, "DD-r²SCAN": 0.0, "HISS": 0.0}, "Marcus's_barrier_eV": {"HSE06": 0.06, "DD-r²SCAN": 0.0, "HISS": 0.0, "r²SCAN": 0.25}, "absorbed_light_that_frees_the_carrier_eV": {"HSE06": 1.0, "DD-r²SCAN": 1.33, "HISS": 1.51, "r²SCAN": 0.45}, "doubts_on_the_cross_section": "A point charge overstates the repulsion of so heavy or weakly screened a carrier.", "direct_multiphonon_cross_section_at_300_K_cm²": {"HSE06": 1.2e-19, "DD-r²SCAN": 1e-18, "HISS": 1.2e-18, "r²SCAN": 1.8e-23}, "its_range_among_the_hybrids_in_decades": 1.0, "in_HSE06": {"coupling_eV_per_u½Å": 0.038, "coupling_taken_at": "N_Ga(+3)", "Sommerfeld_factor_at_300_K": 7.2e-05, "coefficient_at_300_K_cm³_per_s": 1.2e-12, "cross_section_cm²": {"150 K": 3.7e-21, "450 K": 6e-19}, "its_activation_energy_near_300_K_eV": 0.11}}, "agreement_between_methods": {"the_level_lies": {"in the gap's lower half": "HSE06, DD-r²SCAN and HISS", "outside the gap": "r²SCAN"}, "the_lower_barrier_on_the_curves_is": {"the hole's": "HSE06, DD-r²SCAN, HISS and r²SCAN"}, "the_electron's_capture_is": {"inverted": "HSE06, DD-r²SCAN, HISS and r²SCAN"}, "the_hole's_capture_is": {"not inverted": "HSE06, DD-r²SCAN, HISS and r²SCAN"}, "range_of_λ_among_the_hybrids_as_percent_of_its_mean": 10}, "atoms_in_HSE06": {"orbital_that_takes_the_carrier": "By Löwdin's projections at x = 0.5 and one k-point, which can make like atoms differ, it has 74% on N5 (mostly p), and 5% on the half of the atoms that is furthest from the defect.", "bonds_and_near_distances_that_change_most_Å_from_+3_to_+2": ["N5–Ga1 1.947 → 1.871", "N5–Ga3 1.925 → 1.856", "Ga2–N5 1.924 → 1.856", "N6–Ga1 1.926 → 1.969", "Ga2–N8 1.946 → 1.985", "Ga3–N7 1.947 → 1.985"], "columns": "atom | place at x = 0, in Å from the defect's middle | move to x = 1, in Å | moments at x = 0 and 1, in μB | Bader charges likewise", "nearest_atoms": ["N1 | 0.00 0.00 0.00 | -0.02 -0.01 0.00 | 0.01 0.00 | 0.10 0.12", "N2 | 0.23 0.13 1.27 | -0.04 -0.02 0.00 | 0.00 0.00 | -0.75 -0.73", "N3 | 0.39 -1.16 -0.65 | -0.02 -0.01 0.00 | 0.00 0.00 | -0.93 -0.94", "N4 | -0.81 0.92 -0.65 | -0.03 -0.01 0.00 | 0.00 0.00 | -0.93 -0.93", "N5 | 2.41 1.39 -0.89 | -0.14 -0.08 0.06 | 0.76 0.00 | -1.21 -1.66", "N6 | 0.61 0.35 -3.41 | 0.01 0.01 0.00 | 0.01 0.00 | -1.67 -1.67", "Ga1 | 2.20 1.27 -2.82 | 0.01 0.01 0.12 | 0.03 0.00 | 1.71 1.69", "Ga2 | 3.82 0.32 -0.15 | -0.08 0.06 -0.04 | 0.03 0.00 | 1.71 1.70", "Ga3 | 2.19 3.16 -0.15 | 0.02 -0.10 -0.04 | 0.03 0.00 | 1.71 1.70", "N7 | 2.16 3.11 1.79 | 0.01 0.01 -0.01 | 0.00 0.00 | -1.66 -1.66", "N8 | 3.77 0.32 1.79 | 0.01 0.00 -0.01 | 0.00 0.00 | -1.66 -1.66", "N9 | 5.38 1.26 -0.79 | 0.02 0.00 0.01 | 0.04 0.00 | -1.67 -1.68", "N10 | 3.77 4.03 -0.80 | 0.01 0.02 0.01 | 0.04 0.00 | -1.67 -1.68"]}, "curves_in_HSE06": {"columns": "x | Q in u½Å | the cell's energy in eV above its own minimum, of N_Ga(+3) | of N_Ga(+2). Brackets mark a point that the curve leaves out, as one charge's electrons are changing their state there or before it, and a dash one that wasn't obtained.", "points": ["-2.24 | -4.34 | 2.586 | (5.049)", "-1.63 | -3.15 | 1.391 | 3.516", "-1.06 | -2.05 | 0.596 | 2.275", "-0.51 | -0.99 | 0.140 | 1.271", "0.00 | 0.00 | 0.000 | 0.569", "0.25 | 0.48 | 0.034 | 0.323", "0.50 | 0.97 | 0.134 | 0.145", "0.75 | 1.45 | 0.300 | 0.036", "1.00 | 1.93 | 0.529 | 0.000", "1.49 | 2.88 | (1.118) | 0.142", "2.01 | 3.88 | (1.702) | 0.602", "2.53 | 4.90 | – | 1.400", "3.09 | 5.97 | – | 2.599"]}, "host_crystal": {"primitive_cell_Å": ["3.1839 0.0000 0.0000", "-1.5920 2.7574 0.0000", "0.0000 0.0000 5.1846"], "supercell_matrix": [[3, -1, 1], [-2, -3, 2], [1, -2, -2]], "nearest_image_Å": 12.6, "means_over_directions_in_r²SCAN": {"optical_permittivity": 5.43, "static_permittivity": 9.95, "mean_longitudinal_optical_phonon_meV": 91}, "masses_of_one_band_and_valley_in_HSE06": {"electron": {"density_of_states": 0.2, "harmonic_mean": 0.2}, "hole": {"density_of_states": 1.4, "harmonic_mean": 0.51}}}, "notes_on_the_results": {"notes_with_values_in_HSE06_unless_they_name_another_method": ["In r²SCAN the level lies outside the gap, so one of the two charges would give up its carrier to a band."]}, "run_times": ["HSE06 relaxation and search for lower electronic states in our DFT code, 3 runs (156 atoms): 18 to 22 s each on one H200.", "HSE06 in our DFT code: both charges' relaxations, the points of both curves, and the searches for lower electronic states (156 atoms): 141 s on one H200.", "HSE06 relaxation of the perfect supercell, and band edges in the primitive cell, in our DFT code (156 atoms): 19 s on one H200.", "HSE06 electron–phonon couplings with the band edges in our DFT code (156 atoms): 102 s on one H200.", "DD-r²SCAN in our DFT code: both charges' relaxations, the points of both curves, and the searches for lower electronic states (156 atoms): 173 s on one H200.", "DD-r²SCAN relaxation of the perfect supercell, and band edges in the primitive cell, in our DFT code (156 atoms): 17 s on one H200.", "HISS in our DFT code: both charges' relaxations, the points of both curves, and the searches for lower electronic states (156 atoms): 179 s on one H200.", "HISS relaxation of the perfect supercell, and band edges in the primitive cell, in our DFT code (156 atoms): 28 s on one H200.", "r²SCAN in our DFT code: both charges' relaxations, the points of both curves, and the searches for lower electronic states (156 atoms): 683 s on 32 vCPUs (Intel Xeon).", "r²SCAN relaxation of the perfect supercell, and band edges in the primitive cell, in our DFT code (156 atoms): 12 s on one H200."]}